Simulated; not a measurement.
{"formula": "NaBH4", "space_group": "P4_2/nmc", "property": "self-trapping of a carrier as a small polaron", "of": {"carrier": "electron"}, "method": {"name": "r²SCAN supercell at one k-point, searched from several distortions in PBEsol, with the carrier's self-interaction avoided by taking its energy from an orbital of the distorted, neutral cell and its forces from a run with a twentieth of it", "program": "VASP 6.6.1, with our DFT code for the permittivities", "known_error": "In 34 cases in oxides and halides, of which only three were free holes, it agreed with measurement on whether a carrier traps itself."}, "notes": ["A starting distortion around a single atom was calculated for B and Na, and for no other element.", "The remaining notes are on the crystal's structure and ground state.", "The gap in r²SCAN is typically 20 to 30% too narrow, by our tests."], "structure": {"origin_choice": 2, "cell": {"a": 4.294, "c": 5.802}, "sites": [["Na", "2a", 0.75, 0.25, 0.75], ["B", "2b", 0.75, 0.25, 0.25], ["H", "8g", 0.25, 0.5175, 0.6295]], "relaxed_in": "r²SCAN", "starting_structure": "a calculated one from the Materials Project"}, "values": {"trapping_energy_eV": 0.0}, "ground_state": {"method": "r²SCAN", "program": "our DFT code", "energy_above_hull_meV_per_atom": 0, "magnetic_order": "none"}, "notes_on_the_results": {"notes": ["The supercell has 96 atoms, and its images lie 10.4 Å apart. In that cell, at one mean-value k-point, away from Γ, VASP relaxed three starting distortions with PBEsol, in which none bound the electron, and then the likeliest of them with r²SCAN. In r²SCAN, at that k-point, the undistorted cell's lowest empty orbital is 53% on B, 31% on H and 16% on Na, counting only what lies within spheres about the atoms, which would miss much of it if it is s-like.", "No self-trapped electron was found. From the likeliest starting structure it spread too far to count as localised in both functionals, even when the forces that it exerts on the atoms were artificially increased. So the trapping energy is given as 0. A large polaron, wider than the cell, isn't ruled out."]}, "run_times": {"this_property": ["Our DFT code, r²SCAN single point, 2 runs (12 atoms): 5 s (96 k-points) and 5 s (360 k-points) on 4 vCPUs (Intel Xeon).", "Our DFT code, r²SCAN DFPT Γ-point phonons, permittivity and Born charges with their ground state (12 atoms, 96 k-points, further k-points of its own for the field's response): 17 s on 4 vCPUs (Intel Xeon Platinum 8488C)."]}}